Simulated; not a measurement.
{"formula": "PbGe2I6", "space_group": "R-3m", "property": "electric field gradients and quadrupole couplings", "method": {"name": "r²SCAN+rVV10", "program": "dft", "known_error": "In our tests on 74 crystals, 83 quadrupole couplings of various elements lay typically 10% from the measured ones, and within 25% four times in five, though small ones can be far off."}, "notes": ["The gradients are for atoms at rest. Vzz is the tensor's principal value of largest size. A coupling is the size of eQVzz/h, for the isotope's tabulated quadrupole moment Q (Stone, IAEA, INDC(NDS)-0833, 2021). A site's number counts its element's sites in the structure's order.", "Spin–orbit coupling is left out, which can move the gradients at and beside Pb and I. In our tests it moved some heavy elements' by next to nothing, and Bi's in Bi₂Se₃ by over half.", "We haven't compared a gradient at Pb with measurement, so the known error doesn't cover it.", "The remaining notes are on the crystal's structure and ground state.", "Without spin–orbit coupling, the gap in r²SCAN+rVV10 of a halide of Tl or Pb is typically about 10% too narrow.", "With spin–orbit coupling a gap in r²SCAN+rVV10 is usually too narrow, so it needn't be nearer the real one than the gap without."], "structure": {"cell": {"a": 4.314, "c": 62.981}, "sites": [["Pb", "3a", 0, 0, 0], ["Ge", "6c", 0, 0, 0.4461], ["I", "6c", 0, 0, 0.0857], ["I", "6c", 0, 0, 0.1934], ["I", "6c", 0, 0, 0.3013]], "relaxed_in": "r²SCAN+rVV10", "starting_structure": "a calculated one, made by putting other elements into a structure from the Materials Project or the Crystallography Open Database and relaxing it with the learned potential PET-OMat"}, "values": {"sites": {"Pb": {"Vzz_1e21_V_per_m2": -1.38, "asymmetry": 0.0}, "Ge": {"Vzz_1e21_V_per_m2": 0.44, "asymmetry": 0.0, "isotope": "73Ge", "quadrupole_coupling_size_MHz": 2.11, "highest_NQR_line_MHz": 0.351}, "I1": {"Vzz_1e21_V_per_m2": -2.74, "asymmetry": 0.0, "Vzz_axis": "along c", "isotope": "127I", "quadrupole_coupling_size_MHz": 45.6, "highest_NQR_line_MHz": 13.7}, "I2": {"Vzz_1e21_V_per_m2": -2.64, "asymmetry": 0.0, "Vzz_axis": "along c", "isotope": "127I", "quadrupole_coupling_size_MHz": 43.9, "highest_NQR_line_MHz": 13.2}, "I3": {"Vzz_1e21_V_per_m2": 10.5, "asymmetry": 0.0, "Vzz_axis": "along c", "isotope": "127I", "quadrupole_coupling_size_MHz": 175, "highest_NQR_line_MHz": 52.6}}}, "ground_state": {"method": "r²SCAN+rVV10", "program": "dft", "energy_above_hull_meV_per_atom": 12, "magnetic_order": "none"}, "notes_on_the_results": {"notes": ["By Löwdin's projections, I1's p orbital along the axis of Vzz holds 1.74 electrons, and the two across it 1.70 each on average; I2's p orbital along the axis of Vzz holds 1.73 electrons, and the two across it 1.70 each on average; I3's p orbital along the axis of Vzz holds 1.71 electrons, and the two across it 1.76 each on average. These counts move charge from anions to cations, so they compare only between sites with like neighbours, and to about 0.03 electron. In our tests an imbalance of under 0.2 electron followed the gradient poorly."]}, "run_times": {"this_property": ["r²SCAN+rVV10 single point with electric field gradients (9 atoms, 169 k-points): 43 s on 4 vCPUs (Intel Xeon).", "r²SCAN+rVV10 single point (9 atoms, 169 k-points): 50 s on 4 vCPUs (Intel Xeon).", "Together these used 6.2 vCPU-minutes."]}}